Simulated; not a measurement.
{"formula": "Ag2ZnSnTe2S2", "space_group": "Fmm2", "property": "relaxed structure and formation energy", "method": {"name": "r²SCAN+rVV10", "program": "dft", "known_error": "On compounds with a large volume per atom in our tests, it missed measured formation enthalpies by 0.06 eV per atom and volumes by 1.7% on average. Its competing phases and elements may have used any of our builds. Put on one zero, their energies agreed within 0.13 meV per atom in nine of ten, but about one magnetic run in fifty ended in another state."}, "notes": ["A learned potential took the relaxation's first steps, and DFT finished it. No distortion of lower symmetry was looked for, except any that an order of spins or orbitals brings, so the crystal may be unstable against one.", "The values with spin–orbit coupling rest on a further run, with no atom moved. All the others leave it out.", "The hull is built from a list of measured and predicted phases of these elements, in the same method. Most of those were relaxed by a learned potential and then loosely by DFT, which in a few left the potential's cell as it was.", "In our tests the cohesive energies of 22 transition metals missed by 0.4 eV per atom on average, and a compound carries its elements' errors in proportion.", "The formation energy is relative to fcc Ag, hcp Zn, grey Sn, trigonal Te and orthorhombic S₈.", "Our list of phases has no other structure of this formula, so none was compared.", "r²SCAN+rVV10 puts Cu's and Ag's filled d levels too high, so such a compound's gap is typically 0.6 to 1.1 eV too narrow, and can close."], "caution": "Some of these results are doubtful; see the notes after them.", "structure": {"cell": {"a": 8.039, "b": 8.58, "c": 12.425}, "sites": [["Ag", "8b", 0.25, 0.25, 0], ["Zn", "4a", 0, 0, 0.2076], ["Sn", "4a", 0, 0, 0.7222], ["Te", "8c", 0, 0.2347, 0.3451], ["S", "8d", 0.2492, 0, 0.1051]], "relaxed_in": "r²SCAN+rVV10", "before_relaxation": {"source": "a calculated one from the Open Quantum Materials Database", "space_group": "Fmm2", "cell": {"a": 8.224, "b": 8.667, "c": 12.576}, "sites": [["Ag", "8b", 0.25, 0.25, 0], ["Zn", "4a", 0, 0, 0.2103], ["Sn", "4a", 0, 0, 0.7224], ["Te", "8c", 0, 0.2349, 0.3488], ["S", "8d", 0.2477, 0, 0.1073]]}}, "values": {"formation_energy_eV_per_atom": -0.302, "energy_above_hull_meV_per_atom": 114, "cohesive_energy_eV_per_atom": 3.13, "band_gap_eV": 0.0, "states_at_fermi_level_per_eV_per_atom": 0.05, "unenhanced_sommerfeld_coefficient_mJ_per_K2_per_mol_of_atoms": 0.12, "density_g_per_cm3": 5.57, "volume_Å3_per_atom": 26.78, "magnetic_order": "none", "formation_energy_with_spin_orbit_eV_per_atom": -0.299, "band_gap_with_spin_orbit_eV": 0.0, "states_at_fermi_level_with_spin_orbit_per_eV_per_atom": 0.05, "dimensions_of_bonding": 3, "is_polar": true, "nearest_neighbours_Å": {"Zn–S": 2.37, "Sn–S": 2.49, "Ag–S": 2.51, "Zn–Te": 2.64}, "neighbours": {"Ag": "2 S at 2.51 Å (117° apart) and 2 Te at 2.79 Å [AgS₂Te₂ tetrahedron, angles 93 to 117°]", "Zn": "2 S at 2.37 Å (115° apart) and 2 Te at 2.64 Å [ZnS₂Te₂ tetrahedron, angles 99 to 115°]", "Sn": "2 S at 2.49 Å (108° apart) and 2 Te at 2.74 Å [SnS₂Te₂ tetrahedron]", "Te": "1 Zn at 2.64 Å, 1 Sn at 2.74 Å and 2 Ag at 2.79 Å", "S": "1 Zn at 2.37 Å, 1 Sn at 2.49 Å and 2 Ag at 2.51 Å"}, "shortest_distances_of_other_pairs_Å": {"Ag–Zn": 3.91}, "lowest_mixture_of_other_formulas": [{"formula": "Ag2Te", "space_group": "P2_1/c", "share_of_atoms": 0.281, "formation_energy_eV_per_atom": -0.081, "structure_is_from": "the Materials Project"}, {"formula": "ZnS", "space_group": "F-43m", "share_of_atoms": 0.25, "formation_energy_eV_per_atom": -0.973, "structure_is_from": "the Materials Project"}, {"formula": "AgSnTe2", "space_group": "R-3m", "share_of_atoms": 0.25, "formation_energy_eV_per_atom": -0.208, "structure_is_by_analogy": true}, {"formula": "SnS2", "space_group": "P-3m1", "share_of_atoms": 0.188, "formation_energy_eV_per_atom": -0.521, "structure_is_from": "the Materials Project"}, {"formula": "Te", "share_of_atoms": 0.031}], "energy_above_that_mixture_meV_per_atom": 114}, "notes_on_the_results": {"notes": ["The states at the Fermi level are averaged over about 0.1 eV. Its bands overlap so little that this average may be what gives it most of them, so they and the Sommerfeld coefficient are only rough.", "Through its 2 Te and 2 S, Ag shares corners with 4 Ag (Ag–Te/S–Ag 92 to 117°), 4 Zn and 4 Sn. Through its 2 Te and 2 S, Zn shares corners with 8 Ag and 4 Sn. Through its 2 Te and 2 S, Sn shares corners with 8 Ag and 4 Zn.", "No lower state came from starting with parallel spins.", "It has no gap, as the valence and conduction bands overlap, by at least 0.11 eV.", "With spin–orbit coupling it has no gap, as the valence and conduction bands overlap by at least 0.02 eV. Without it there is none, as they overlap by at least 0.11 eV. The two overlaps come from different k-points, so a change in them needn't all be the coupling's."]}, "run_times": {"relaxation_and_ground_state": ["The learned potential PET-MAD, first guess at the structure, which DFT may not use (8 atoms): 15 s on 4 vCPUs (AMD EPYC).", "r²SCAN+rVV10 single point, 5 runs (8 atoms): from 10 s (45 k-points, spin-polarised) to 26 s (144 k-points, spin-polarised, light settings) on 4 vCPUs, summing to 97 s.", "r²SCAN+rVV10 relaxation (8 atoms, 192 k-points, 7 steps): 23 s on 16 vCPUs (AMD EPYC).", "r²SCAN+rVV10 single point with band energies, 2 runs (8 atoms, 200 k-points): 17 s (bands at 18 k-points) and 34 s (bands at 193 k-points) on 4 vCPUs (Intel Xeon 6975P-C).", "r²SCAN+rVV10 single point with band energies (8 atoms, 200 k-points, bands at 602 k-points): 17 s on 16 vCPUs (AMD EPYC).", "r²SCAN+rVV10 single point with density of states (8 atoms, 5×5×5 k-mesh, 10×10×10 k-mesh for the density of states): 37 s on 4 vCPUs (Intel Xeon 6975P-C).", "r²SCAN+rVV10+SOC single point with density of states (8 atoms, 5×5×5 k-mesh, 10×10×10 k-mesh for the density of states): 4 s on one H100 GPU.", "r²SCAN+rVV10+SOC single point with band energies (8 atoms, 5×5×5 k-mesh, bands at 12 k-points): 70 s on 4 vCPUs (Intel Xeon Platinum 8375C).", "Together these used 29 vCPU-minutes and 4 s of an H100."]}}